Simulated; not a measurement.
{"formula": "HfTiSn", "space_group": "P6_3/mmc", "property": "electric field gradients and quadrupole couplings", "method": {"name": "r²SCAN", "program": "dft", "known_error": "In our tests on 74 crystals, none a known magnet or with a U, 83 quadrupole couplings lay typically 10% from the measured ones, but small ones can be far off, and in four salts with nearly degenerate d orbitals Fe's Mössbauer splittings were mostly 1.6 to 3 times too large."}, "notes": ["The gradients are for atoms at rest. Vzz is the tensor's principal value of largest size. A coupling is the size of eQVzz/h, for the isotope's tabulated quadrupole moment Q (Stone, IAEA, INDC(NDS)-0833, 2021).", "Spin–orbit coupling is left out, which can move the gradients at and beside Hf and Sn. In our tests it moved some heavy elements' by next to nothing, and Bi's in Bi₂Se₃ by over half.", "The gradients are those of the magnetic state, whose order, uneven filling of the orbitals or slight distortion can give a site a gradient or an asymmetry that the structure's symmetry forbids. Where it makes a site's atoms differ, the largest is given. An NQR line leaves out the hyperfine field of that order, which would split it."], "caution": "Some of these results are doubtful; see the notes after them.", "values": {"sites": {"Hf": {"Vzz_1e21_V_per_m2": -0.56, "asymmetry": 0.0, "isotope": "177Hf", "quadrupole_coupling_size_MHz": 45.6, "highest_NQR_line_MHz": 9.76}, "Ti": {"Vzz_1e21_V_per_m2": 5.58, "asymmetry": 0.0, "Vzz_axis": "along c (towards a neighbouring Sn)", "isotope": "49Ti", "quadrupole_coupling_size_MHz": 33.3, "highest_NQR_line_MHz": 7.14}, "Sn": {"Vzz_1e21_V_per_m2": 6.14, "asymmetry": 0.0}}}, "structure": {"cell": {"a": 4.827, "c": 5.838}, "sites": [["Hf", "2a", 0, 0, 0], ["Ti", "2c", "1/3", "2/3", 0.25], ["Sn", "2d", "1/3", "2/3", 0.75]], "relaxed_in": "r²SCAN", "starting_structure": "a calculated one from the Alexandria database"}, "ground_state": {"method": "r²SCAN", "program": "dft", "energy_above_hull_meV_per_atom": 52, "magnetic_order": "antiferromagnetic", "kind_of_order_is_decided_in_this_method": false}, "notes_on_the_results": {"notes": ["At Hf and Sn, a coarser mesh of k-points may change the gradient by up to a quarter, or by 0.04 × 10²¹ V/m² where it is small.", "The remaining notes are on the crystal's structure and ground state.", "The magnetic order is undecided, since the lowest states are too close to rank with confidence. Only some starts reach its moments, and DFT often gives such a metal moments that the real one lacks, so this one's may not be real."]}, "run_times": {"this_property": ["r²SCAN single point with electric field gradients (6 atoms, 4,046 k-points, spin-polarised): 1.9 min on 16 vCPUs (AMD EPYC).", "r²SCAN single point with electric field gradients (6 atoms, 1,859 k-points, spin-polarised): 3.3 min on 4 vCPUs (AMD EPYC).", "Together these used 43 vCPU-minutes."]}}